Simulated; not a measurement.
{"formula": "CaSiN2", "space_group": "Cmce", "property": "Bader charges", "method": {"name": "r²SCAN, with Bader's analysis of the density", "program": "our DFT code", "known_error": "In our tests on over 100 crystals, our DFT code's and VASP's mean charges of an element differed by 0.01 e in the median, and by about 0.3 e at most, in perchlorates, where our DFT code's match a calculation with all the electrons."}, "notes": ["A Bader charge is not an oxidation state: in a salt it's usually smaller, and in an alloy it also counts how the atoms share the space.", "Our own script averages the atoms' charges, and gives any maximum of the density on a bond between two like atoms of a non-metal or metalloid to those atoms.", "The remaining notes are on the crystal's structure and ground state.", "The gap in r²SCAN is typically 20 to 30% too narrow, by our tests."], "values": {"mean_charges_e": {"Ca": 1.54, "Si": 3.15, "N": -2.35}, "mean_basin_volumes_Å3": {"Ca": 12.7, "Si": 3.3, "N": 17.1}}, "structure": {"cell": {"a": 5.403, "b": 10.911, "c": 6.81}, "sites": [["Ca", "8f", 0, 0.1761, 0.0711], ["Si", "8f", 0, 0.0612, 0.6425], ["N", "8e", 0.25, 0.3703, 0.25], ["N", "8f", 0, 0.0984, 0.3911]], "relaxed_in": "r²SCAN", "starting_structure": "a calculated one from the Materials Project"}, "ground_state": {"method": "r²SCAN", "program": "our DFT code", "energy_above_hull_meV_per_atom": 67, "magnetic_order": "none"}, "notes_on_the_results": {"notes": ["The remaining notes are on the crystal's structure and ground state.", "The crystal lies 67 meV per atom above another structure of this formula, one from our own calculations in space group P2_12_12_1.", "Another structure of this formula, a measured one (COD 4311197) in space group Pbca, lies 53 meV per atom below the crystal."]}, "run_times": {"this_property": ["Our DFT code, r²SCAN single point with Bader charges (16 atoms, 240 k-points): 34 s on 4 vCPUs (Intel Xeon)."]}}